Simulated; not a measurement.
{"formula": "NbO2F", "space_group": "Imma", "property": "effective masses", "method": {"name": "r²SCAN without spin–orbit coupling or phonons, as the bare bands' conductivity masses, averaged over each edge's carriers at 300 K", "program": "The DFT code and BoltzTraP2 26.3.1", "known_error": "We have no test on bands as narrow as its holes', whose masses depend strongly on the functional, and whose real carriers often hop as small polarons, while in our tests the electrons' masses of 12 semiconductors were 8% off HSE06's."}, "notes": ["A carrier's mass is the harmonic mean over directions.", "The distance to the next band is the least at one k-point, among the states within 0.1 eV of the edge.", "Coordinates of k are in the reciprocal axes of the conventional cell.", "The remaining notes are on the crystal's structure and ground state.", "The gap in r²SCAN is typically 20 to 30% too narrow, by our tests."], "caution": "Some of these results are doubtful; see the notes after them.", "values": {"electron_mass_mₑ": 0.74, "electron_masses_by_direction_mₑ": {"along b": 0.52, "along c": 0.72, "along a": 1.4}, "electron_density_of_states_mass_mₑ": 1.8, "effective_density_of_conduction_states_at_300_K_per_cm3": 6.2e+19, "conduction_bottom_at": "Γ", "distance_to_the_next_conduction_band_eV": 0.0, "hole_mass_mₑ": 7.3, "hole_masses_by_direction_mₑ": {"along a": 4.5, "along b": 10, "along c": 11}, "hole_density_of_states_mass_mₑ": 14, "effective_density_of_valence_states_at_300_K_per_cm3": 1.3e+21, "valence_top_at": "near k = (0.27, 0, 0)", "distance_to_the_next_valence_band_eV": 0.0}, "structure": {"cell": {"a": 7.622, "b": 16.919, "c": 5.669}, "sites": [["Nb", "4e", 0, 0.25, 0.3202], ["Nb", "8h", 0, 0.0826, 0.7709], ["O", "4a", 0, 0, 0], ["O", "4c", 0.25, 0.25, 0.25], ["O", "8g", 0.25, 0.5797, 0.25], ["O", "8h", 0, 0.1664, 0.5264], ["F", "4b", 0, 0, 0.5], ["F", "8h", 0, 0.1647, 0.0153]], "relaxed_in": "r²SCAN", "starting_structure": "a calculated one from the Materials Project"}, "ground_state": {"method": "r²SCAN", "program": "dft", "energy_above_hull_meV_per_atom": 78, "magnetic_order": "none"}, "notes_on_the_results": {"notes": ["HSE06 puts the valence top near k = (0.33, 1, 0.37), so the holes' masses may differ from these.", "The remaining notes are on the crystal's structure and ground state.", "The crystal lies 78 meV per atom above another structure of this formula, one from our own calculations in space group P3_121."]}, "run_times": {"this_property": ["r²SCAN single point with band energies, 6 runs (24 atoms, 24 k-points): from 4 s (bands at 31 k-points) to 74 s (bands at 320 k-points) on 16 vCPUs, summing to 2.7 min.", "BoltzTraP2, band interpolation and Boltzmann transport (24 atoms, 9 bands, 705 irreducible k-points): 15 s on 4 vCPUs (Intel Xeon).", "Together these used 44 vCPU-minutes."]}}